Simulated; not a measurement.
{"formula": "MoCr2Ni9", "space_group": "P4/mmm", "property": "Bader charges", "method": {"name": "r²SCAN, with Bader's analysis of the density", "program": "our DFT code", "known_error": "In our tests on over 100 crystals, our DFT code's and VASP's mean charges of an element differed by 0.01 e in the median, and by about 0.3 e at most, in perchlorates, where our DFT code's match a calculation with all the electrons."}, "notes": ["A Bader charge is not an oxidation state: in a salt it's usually smaller, and in an alloy it also counts how the atoms share the space.", "Our own script averages the atoms' charges, and gives any maximum of the density on a bond between two like atoms of a non-metal or metalloid to those atoms.", "Electrons between the atoms, as in an electride, count as an atom's unless the density has a maximum there.", "The remaining notes are on the crystal's structure and ground state.", "r²SCAN puts the magnetic metals Cr, Fe and Co too low in energy beside many of their compounds, so one that has been made can seem unstable, most of all where that element is among its competing phases.", "r²SCAN can give a metal moments that are too large, or that the real one lacks, and can choose the wrong order."], "structure": {"cell": {"a": 3.562, "c": 10.655}, "sites": [["Mo", "1a", 0, 0, 0], ["Cr", "2g", 0, 0, 0.3391], ["Ni", "1c", 0.5, 0.5, 0], ["Ni", "2e", 0, 0.5, 0.5], ["Ni", "2h", 0.5, 0.5, 0.3329], ["Ni", "4i", 0, 0.5, 0.1661]], "relaxed_in": "r²SCAN", "starting_structure": "a calculated one from the Alexandria database"}, "values": {"mean_charges_e": {"Mo": 0.78, "Cr": 0.83, "Ni": -0.27}, "mean_basin_volumes_Å3": {"Mo": 12.6, "Cr": 9.9, "Ni": 11.4}}, "ground_state": {"method": "r²SCAN", "program": "our DFT code", "energy_above_hull_meV_per_atom": 41, "magnetic_order": "ferromagnetic"}, "run_times": {"this_property": ["Our DFT code, r²SCAN single point with Bader charges (12 atoms, 784 k-points, spin-polarised): 36 s on 16 vCPUs (AMD EPYC)."]}}